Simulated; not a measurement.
{"fragment": "N(CH3)2", "formula": "C2H6N", "face": "NiAl(100)", "about": "Part of a network of reactions for the thermal atomic layer deposition of NiAl on itself. The slab was cut from the crystal at rev-vdW-DF2's lattice (a = 2.881 Å), and is 8.6 Å thick, with its lowest 57% of atoms held and Al outermost. In rev-vdW-DF2 its surface energy is 26% above that of the lowest face that was tried, (110), at chemical potentials midway between those of the film's equilibria with its two neighbouring solids. In rev-vdW-DF2's tests of this slab with Cl, CO and an adatom, a finer k-mesh than the energies' moved an energy of adsorption by up to 0.02 eV (1.4%), a wider cell (where the site was the same) by 0.007 eV (0.4%), and more held layers by 0.03 eV (1.9%), where the percentages are of those energies' mean size.", "method": "Plane-wave PAW DFT. rev-vdW-DF2 made the structures and vibrations, from starts that learned potentials proposed, and r²SCAN+rVV10, optB88-vdW and RPBE are single points on those structures. optB88-vdW is close kin to rev-vdW-DF2, so their agreement shows little, and RPBE has no dispersion, so it binds large fragments too weakly. A star marks what is adsorbed. Each fragment is alone in its cell on a clean face, where a film that grows is crowded and rough. Energies are electronic, with no zero-point energy unless they say so. The slab is Al48Ni36, with its lowest 48 atoms held, in a cell of 1.00 nm² by 25 Å, with a dipole correction. Its k-mesh is 2×2 shifted for structures and 3×3 shifted for energies, which are extrapolated from a Gaussian smearing of 0.2 eV. Each energy had a search for lower electronic states. rev-vdW-DF2's also tested for a magnet, and the other methods have spin only where it found one. Free molecules and solids were relaxed in rev-vdW-DF2 too, in cells and meshes of their own, and each method has one cutoff for them and the slab. Atoms count as bonded within 1.22 times the sum of their covalent radii plus 0.1 Å, and hollows of different stacking aren't told apart. Wavenumbers are with the slab held still, so by the reduced mass the stretch of a bond to one of its atoms is too low, by up to about half where that atom is much the lighter.", "search": "The learned potential PET-MAD relaxed 112 starts, which were made by docking it at random sites. It then tried 64 changes to the lowest. Another learned potential relaxed 144 more starts. DFT relaxed 2 of the proposed structures.", "known_errors": ["Against 9 binding energies of H, O and small molecules on Ru, Rh and Ir, derived from measurements, the mean absolute error was 0.33 eV (29% of the mean size) in rev-vdW-DF2, 0.49 (43%) in r²SCAN+rVV10, 0.33 (29%) in optB88-vdW and 0.29 (25%) in RPBE. In rev-vdW-DF2, all of them were too strong. RPBE's error is mostly that of NH₃ and two alkanes, which it binds too weakly or not at all. In rev-vdW-DF2, 7 differences between them of over 0.2 eV (0.61 on average) were 25% off, and 100% had the right sign. So rev-vdW-DF2 missed our pass mark (0.2 eV and 25%, with differences under 50% off and 85% right in sign). Trends between faces are barely tested. No measured case had a halogen, a precursor or a large ligand, or was on Mo or a compound.", "A random 75 early fragments were searched again, about three times as hard and from another seed. In rev-vdW-DF2 that found a state over 0.1 eV lower (3% of a mean formation energy) in 6 of them, by at most 0.8 eV. The larger ones among them had had about 50 to 65 starts on PET-MAD, where later ones have 112."], "first_starts_that_became_something_else_on_PET-MAD": {"CH3NCH2* + H*": 1}, "formation_energy_eV": {"reaction": "2 CH4(g) + NH3(g) → N(CH3)2* + 2.5 H2(g)", "rev-vdW-DF2": 0.38, "r²SCAN+rVV10": 0.53, "optB88-vdW": 0.29, "RPBE": 1.44, "range": "1.15 eV, 174% of their mean size (0.24 eV without RPBE)", "signs": "agree"}, "in_rev-vdW-DF2": {"bonded": "N to 2 Al", "bonds_to_the_slab_Å": {"N5–Al(s)": [2.06, 2.07]}, "own_bonds_Å": {"C1–H2": 1.1, "C1–H3": 1.1, "C1–H4": 1.1, "C1–N5": 1.48, "N5–C6": 1.48, "C6–H7": 1.1, "C6–H8": 1.1, "C6–H9": 1.1}, "bader_charge_e": -0.92, "bader_charges_e": {"C1": 0.28, "H2": -0.02, "H3": 0.0, "H4": 0.0, "N5": -1.46, "C6": 0.28, "H7": 0.0, "H8": -0.02, "H9": 0.0}, "work_function_eV": {"clean": 4.22, "with_it": 3.61}, "largest_move_of_a_slab_atom_Å": 0.17, "wavenumbers_cm-1": "108 123 131 225 256 258 285 391 489 879 999 1073 1075 1131 1175 1373 1400 1410 1426 1432 1443 2884 2888 2947 2951 2954 2957", "structure_Å": "C1 0.00 0.00 2.61; H2 0.79 -0.52 2.04; H3 -0.50 -0.74 3.25; H4 0.49 0.75 3.26; N5 -0.97 0.65 1.71; C6 -1.95 1.30 2.61; H7 -2.45 0.55 3.25; H8 -2.73 1.83 2.04; H9 -1.45 2.04 3.26; Al(s) -1.72 -0.46 0.13; Al(s) -0.23 1.77 0.13"}, "run_times": ["a search for a fragment's poses with the learned potential PET-MAD (93 atoms): 571 s on 16 vCPUs (AMD EPYC).", "relaxations with a learned potential, and not DFT (93 atoms): 23 s on one shared H100.", "rev-vdW-DF2 relaxation of a slab, 3 runs (84 to 93 atoms): 53 to 143 s each on 16 vCPUs (AMD EPYC, Intel Xeon).", "rev-vdW-DF2 single point on a slab, with a search for lower electronic states, 3 runs (84 to 93 atoms): 25 to 516 s each on 16 vCPUs (AMD EPYC, Intel Xeon).", "r²SCAN+rVV10 single point on a slab, with a search for lower electronic states, 2 runs (84 to 93 atoms): 155 to 214 s each on 16 vCPUs (Intel Xeon).", "optB88-vdW single point on a slab, with a search for lower electronic states, 2 runs (84 to 93 atoms): 37 to 48 s each on 16 vCPUs (AMD EPYC, Intel Xeon).", "RPBE single point on a slab, with a search for lower electronic states, 2 runs (84 to 93 atoms): 43 to 58 s each on 16 vCPUs (AMD EPYC, Intel Xeon).", "rev-vdW-DF2 force constants of an adsorbate by finite differences in the DFT code, 2 runs (93 atoms): 453 to 1,246 s each on 16 vCPUs (AMD EPYC, Intel Xeon)."]}